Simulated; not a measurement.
{"formula": "LiNiCoF6", "space_group": "P4_2nm", "property": "band gap and magnetic moments under pressure", "method": {"name": "r²SCAN+U (U = 2.4 eV on Ni and 2.3 eV on Co), from cells of slightly less and more volume with the shape and atoms relaxed, at 0 K", "program": "dft", "known_error": "In our tests of r²SCAN on nine mostly stiff crystals without moments, the gap's dE/d ln V was on average 1.0 eV from the measured one and its dE/dP 7 meV per GPa, though a soft crystal's error per GPa can be many times that, and those tests say nothing of a magnet's slopes."}, "notes": ["The remaining notes are on the crystal's structure and ground state.", "In our tests on five chlorides and bromides, the gap in r²SCAN with a U was up to 1.5 eV too narrow. We have tested no fluoride, whose gap may be several eV too narrow.", "r²SCAN+U can choose the wrong magnetic order, or give one to a crystal that really has none."], "structure": {"cell": {"a": 4.588, "c": 9.087}, "sites": [["Li", "2a", 0, 0, 0], ["Ni", "2a", 0, 0, 0.3365], ["Co", "2a", 0, 0, 0.6698], ["F", "4c", 0.1956, 0.1956, 0.5077], ["F", "4c", 0.1964, 0.1964, 0.8309], ["F", "4c", 0.2099, 0.2099, 0.172]], "relaxed_in": "r²SCAN+U (U = 2.4 eV on Ni and 2.3 eV on Co)", "starting_structure": "a calculated one from the Materials Project"}, "values": {"gap_slope_with_pressure_meV_per_GPa": -18.3, "gap_slope_with_log_volume_eV": 1.67, "least_direct_gap_slope_with_log_volume_eV": 1.38, "log_moment_slope_with_log_volume": 0.05, "hydrostatic_bulk_modulus_GPa": 91.3}, "ground_state": {"method": "r²SCAN+U", "program": "dft", "energy_above_hull_meV_per_atom": 0, "band_gap_eV": 1.91, "magnetic_order": "antiferromagnetic"}, "notes_on_the_results": {"notes": ["With 2% less and more volume (steps of 0.02 in ln V), and the shape and atoms relaxed, in the same magnetic order, the pressure changes by +1.91 and −1.74 GPa, which is a bulk modulus of 91.3 GPa. Each 1% of volume changes a by 0.36% and c by 0.29%.", "The r²SCAN+U gap changes by −33 meV when squeezed and by +34 meV when stretched, so dE/d ln V is 1.67 eV and dE/dP is −18.3 meV per GPa.", "The least direct gap changes by −27 meV when squeezed and by +28 meV when stretched, so its dE/d ln V is 1.38 eV and its dE/dP is −15.1 meV per GPa.", "The integral of the spin density's size, which is 0.65 μB per atom, changes by −0.10% when squeezed and by +0.09% when stretched, so d ln m/d ln V is 0.05."]}, "run_times": {"this_property": ["r²SCAN+U relaxation in a fixed cell, 5 runs (18 atoms, 192 k-points, spin-polarised): from 32 s (1 step) to 63 s (4 steps) on 16 vCPUs (Intel Xeon), summing to 3.5 min.", "r²SCAN+U single point with band energies, 3 runs (18 atoms, 192 k-points, spin-polarised): from 38 s (bands at 43 k-points) to 53 s (bands at 42 k-points) on 16 vCPUs (Intel Xeon), summing to 2.2 min.", "Together these used 91 vCPU-minutes."]}}